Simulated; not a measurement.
{"subject": "Segregation of Ni to the coincidence interface of Rh(111) with N-terminated WC-type TaN(0001)", "series": ["Guests at the coincidence interface of Rh(111) with N-terminated WC-type TaN(0001), in which the guest changes", "Ni at the interfaces of Rh (fcc), in which the other material or the faces that meet changes"], "method": "Plane-wave PAW r²SCAN, at a cutoff of 510 eV, with no spin–orbit coupling, zero-point energy or entropy. The periodic cell has 187 sites and one guest for every 1.00 nm² of the interface, 10.7 Å from its images. Its size is fixed, and its second interface, whose atoms are held, is 12.8 Å away across the Rh. The learned potential PET-MAD proposed forms at the interface from 27 starts. r²SCAN relaxed 7 of those forms, mostly the likeliest to be lowest. The perfect crystal, in a cell of 108 sites, was searched likewise. The starts had the guest both on sites and in holes, and an atom that it replaces goes to the perfect crystal. A guest beside a vacancy wasn't tried, and a large one may lie lower there. Nor was it tried on the sites of the TaN or inside that, where it may lie lower. Relaxations ran to 0.015 eV/Å, looser than the program's default, on 4 k-points with a Gaussian smearing of 0.25 eV. Each energy is a single point on 25 k-points, at a smearing of 0.15 eV, with a search for lower electronic states, extrapolated to no smearing. In those the program solves a few k-points and interpolates to the rest, which isn't its default, and the search's trials take a coarser mesh. The other cells' meshes are about as dense. The other methods are such single points on r²SCAN's lowest structures, scaled to their own volume of Rh: PBEsol (480 eV, lengths × 0.9943) and RPBE (480 eV, lengths × 1.0142). Neighbours are an element's atoms up to 1.25 times as far as its nearest. A segregation energy is a form's energy less that of the guest's lowest form in the perfect crystal, so a negative one means that the interface binds it. Whether the guest would dissolve or precipitate isn't tested.", "known_errors": "In our tests on 6 cases at interfaces, twice the area moved the lowest segregation energy by 0.04 eV on average (8% of the mean size, and at most 0.11 eV), and the change in the work of separation by 0.07 eV on average (8% of the mean size, and at most 0.18 eV). Harder searches on other potentials found a form over 0.05 eV lower, in the bulk or at the interface, in none of 20 random cases, and on the faces in 4 of 20. None of those tests had a compound wire or SiO2. ", "lab_check": "Too few measurements could be compared to pass or fail our segregation energies at interfaces. Against the only one, a loosely measured enthalpy at Al's interface with Al₂O₃, r²SCAN bound the guest too weakly, by 57% of the measured size.", "clean_interface": {"method": "r²SCAN", "surface_cells_of_wire_and_partner": [16, 13], "angle_between_their_shortest_lattice_vectors_deg": 13.9, "wire_strain_percent": 0, "partner_principal_strains_percent": [1.5, 1.5], "wire_thickness_A": 12.8, "partner_thickness_A": 10.0, "wire_atoms_in_a_full_layer": 16, "wire_atoms_added_at_the_interface": 0, "wires_outer_layers": [{"atoms": 16, "spacing_from_the_partners_first_layer_A": 1.81}], "pairs_across_the_interface": {"Rh-N": {"shortest_A": 1.97, "within_2.56_A": {"pairs_per_nm2": 19.0, "mean_A": 2.11}}, "Rh-Ta": {"shortest_A": 2.96, "within_3.74_A": {"pairs_per_nm2": 33.0, "mean_A": 3.38}}}, "work_of_separation_J_m2": 2.57, "work_of_parting_one_layer_within_the_wire_J_m2": 4.37, "found_by": "learned potentials' searches over translations and the number of the wire's atoms, with the lowest forms relaxed in r²SCAN. The orientation and termination were chosen, and the interface was kept sharp."}, "in_the_perfect_crystal": [{"form": "in place of Rh", "r²SCAN": {"site_without_the_guest": {"neighbours": "12 Rh at a mean 2.69 Å", "Voronoi_volume_A3": 13.7}, "guest_to_neighbours_A": {"Rh": [2.67, 2.67, 2.67, 2.67, 2.67, 2.67, 2.67, 2.67, 2.67, 2.67, 2.67, 2.67]}, "guest_Voronoi_volume_A3": 13.4, "largest_move_of_the_host_A": 0.02, "guest_Bader_charge_e": 0.26, "guest_Hirshfeld_moment_muB": 0.87}, "PBEsol": {"guest_Hirshfeld_moment_muB": 0.0}, "RPBE": {"guest_Hirshfeld_moment_muB": 0.0}}], "at_the_interface": [{"form": "in place of Rh, 0.9 Å from the plane", "such_places_per_nm2": 3.0, "r²SCAN": {"site_without_the_guest": {"neighbours": "1 N at a mean 2.15 Å and 9 Rh at a mean 2.67 Å", "Voronoi_volume_A3": 13.0}, "guest_to_neighbours_A": {"N": [2.12], "Rh": [2.52, 2.59, 2.67, 2.67, 2.68, 2.69, 2.69, 2.7, 2.71]}, "guest_Voronoi_volume_A3": 12.7, "largest_move_of_the_host_A": 0.09, "guest_Bader_charge_e": 0.45, "guest_Hirshfeld_moment_muB": 0.89, "segregation_energy_eV": -0.44}, "PBEsol": {"guest_Hirshfeld_moment_muB": 0.0}, "RPBE": {"guest_Hirshfeld_moment_muB": 0.0}}, {"form": "in place of Rh, 0.8 Å from the plane", "such_places_per_nm2": 3.0, "r²SCAN": {"site_without_the_guest": {"neighbours": "2 N at a mean 2.23 Å, 9 Rh at a mean 2.71 Å and 2 Ta at a mean 3.34 Å", "Voronoi_volume_A3": 12.9}, "guest_to_neighbours_A": {"N": [2.18, 2.32], "Rh": [2.52, 2.54, 2.62, 2.67, 2.73, 2.75, 2.76, 2.77, 2.79]}, "guest_Voronoi_volume_A3": 12.6, "largest_move_of_the_host_A": 0.13, "guest_Bader_charge_e": 0.48, "guest_Hirshfeld_moment_muB": 0.91, "segregation_energy_eV": -0.33}}, {"form": "in place of Rh, 0.9 Å from the plane", "such_places_per_nm2": 3.0, "r²SCAN": {"site_without_the_guest": {"neighbours": "2 N at a mean 2.38 Å and 9 Rh at a mean 2.70 Å", "Voronoi_volume_A3": 13.0}, "guest_to_neighbours_A": {"N": [2.07], "Rh": [2.56, 2.61, 2.64, 2.67, 2.67, 2.7, 2.73, 2.78, 2.83]}, "guest_Voronoi_volume_A3": 12.6, "largest_move_of_the_host_A": 0.06, "guest_Bader_charge_e": 0.46, "guest_Hirshfeld_moment_muB": 0.86, "segregation_energy_eV": -0.32}}, {"form": "in place of Rh, 1.0 Å from the plane (the tightest site)", "such_places_per_nm2": 1.0, "r²SCAN": {"site_without_the_guest": {"neighbours": "1 N at a mean 1.97 Å and 9 Rh at a mean 2.67 Å", "Voronoi_volume_A3": 12.7}, "guest_to_neighbours_A": {"N": [1.84]}, "guest_Voronoi_volume_A3": 12.4, "largest_move_of_the_host_A": 0.05, "guest_Bader_charge_e": 0.41, "guest_Hirshfeld_moment_muB": 0.0, "segregation_energy_eV": -0.3}}, {"form": "in place of Rh, 0.9 Å from the plane", "such_places_per_nm2": 3.0, "r²SCAN": {"site_without_the_guest": {"neighbours": "1 N at a mean 1.98 Å and 9 Rh at a mean 2.68 Å", "Voronoi_volume_A3": 12.9}, "guest_to_neighbours_A": {"N": [1.88], "Rh": [2.55, 2.63, 2.64, 2.67, 2.67, 2.7, 2.7, 2.73, 2.79]}, "guest_Voronoi_volume_A3": 12.6, "largest_move_of_the_host_A": 0.05, "guest_Bader_charge_e": 0.42, "guest_Hirshfeld_moment_muB": 0.45, "segregation_energy_eV": -0.29}}, {"form": "in place of Rh, 0.9 Å from the plane", "such_places_per_nm2": 3.0, "r²SCAN": {"site_without_the_guest": {"neighbours": "1 N at a mean 1.98 Å and 9 Rh at a mean 2.68 Å", "Voronoi_volume_A3": 12.9}, "guest_to_neighbours_A": {"N": [1.87], "Rh": [2.57, 2.62, 2.63, 2.63, 2.64, 2.72, 2.72, 2.72, 2.81]}, "guest_Voronoi_volume_A3": 12.5, "largest_move_of_the_host_A": 0.05, "guest_Bader_charge_e": 0.41, "guest_Hirshfeld_moment_muB": 0.21, "segregation_energy_eV": -0.28}}, {"form": "in place of Rh, 3.1 Å from the plane (the roomiest site)", "such_places_per_nm2": 3.0, "r²SCAN": {"site_without_the_guest": {"neighbours": "12 Rh at a mean 2.69 Å", "Voronoi_volume_A3": 13.8}, "guest_to_neighbours_A": {"Rh": [2.63, 2.65, 2.65, 2.67, 2.67, 2.67, 2.68, 2.68, 2.68, 2.69, 2.7, 2.71]}, "guest_Voronoi_volume_A3": 13.5, "largest_move_of_the_host_A": 0.05, "guest_Bader_charge_e": 0.28, "guest_Hirshfeld_moment_muB": 0.9, "segregation_energy_eV": -0.04}}], "lowest_form": {"segregation_energy_eV": {"r²SCAN": -0.44, "PBEsol": -0.43, "RPBE": -0.39}, "agreement": "The methods agree on the sign. In r²SCAN, PBEsol and RPBE the interface binds the guest. They span 0.05 eV, or 11% of the largest."}, "cohesion": {"method": "The cell is parted between its two materials by 13 Å of vacuum, with a dipole correction, and relaxed. The change in the work of separation is the guest's energy on the faces less that in its lowest form at the interface (Rice and Wang's measure), so a positive one strengthens it and a negative one embrittles it. This is ideal brittle parting, with no plasticity, and it matters only as far as the guest gathers there. r²SCAN relaxed 3 of the potential's forms on the faces. The two materials stay joined at the cell's second interface.", "lab_check": "This sort missed its lab check, of the sign of a guest's effect on adhesion. With the guest in the lowest form that counted on either face, r²SCAN (in some cases r²SCAN+rVV10) had the right sign in 12 of 13 cases where it lowers a measured adhesion, and in 6 of 11 where it raises one (3 of 11 before we found values on oxides' faces unsound, and stopped counting them). With the guest kept on the wire's face those were 9 of 13 and 9 of 11. Most of the measurements are loose, and a bare face can be far more reactive than a real one.", "doubts": ["Some of these results are doubtful; see the notes after them."], "with_the_guest_on_the_face_of_the_wire": {"form": "in place of Rh, 2.1 Å beneath the outermost plane of the face of Rh", "r²SCAN": {"site_without_the_guest": {"neighbours": "12 Rh at a mean 2.68 Å", "Voronoi_volume_A3": 13.6}, "guest_to_neighbours_A": {"Rh": [2.6, 2.6, 2.6, 2.66, 2.67, 2.67, 2.68, 2.68, 2.68, 2.68, 2.68, 2.69]}, "guest_Voronoi_volume_A3": 13.3, "largest_move_of_the_host_A": 0.05, "guest_Bader_charge_e": 0.34, "guest_Hirshfeld_moment_muB": 1.01, "change_in_work_function_eV": -0.02, "segregation_energy_eV": -0.2}, "PBEsol": {"guest_Hirshfeld_moment_muB": 0.0}, "RPBE": {"guest_Hirshfeld_moment_muB": 0.6}, "change_in_work_of_separation_eV_per_guest": {"r²SCAN": 0.23, "PBEsol": 0.35, "RPBE": 0.3}, "at_this_coverage": {"r²SCAN": {"J_m2": 0.04, "percent_of_the_clean_work": 1.4}}, "agreement": "The methods agree on the sign. In r²SCAN, PBEsol and RPBE it raises the work of separation of the interface. They span 0.12 eV, or 34% of the largest."}, "with_the_guest_on_the_face_of_the_other_material": {"form": "added, 0.8 Å beyond the outermost plane of the face of TaN", "r²SCAN": {"guest_to_neighbours_A": {"N": [1.88, 1.89, 1.89], "Ta": [2.56, 2.57, 2.57]}, "largest_move_of_the_host_A": 0.06, "guest_Bader_charge_e": 0.7, "guest_Hirshfeld_moment_muB": 0.0, "change_in_work_function_eV": -0.56, "segregation_energy_eV": -0.08}, "PBEsol": {"guest_Hirshfeld_moment_muB": 0.0}, "RPBE": {"guest_Hirshfeld_moment_muB": 0.0}, "change_in_work_of_separation_eV_per_guest": {"r²SCAN": 0.36, "PBEsol": 0.2, "RPBE": 0.38}, "at_this_coverage": {"r²SCAN": {"J_m2": 0.06, "percent_of_the_clean_work": 2.2}}, "agreement": "The methods agree on the sign. In r²SCAN, PBEsol and RPBE it raises the work of this parting, which isn't the easiest. They span 0.18 eV, or 47% of the largest."}, "notes_on_the_results": {"doubts": ["In r²SCAN, on the faces, the cell without the guest is magnetic, which may be an artefact.", "So its faces are metastable, and the value of a guest that disturbs them is unsure by up to about 0.6 eV."]}}, "structure": {"about": "The lowest form at the interface, relaxed in r²SCAN, in Å, from the guest outwards. The interface is normal to z.", "cell": [[10.749, 0.0, 0.0], [-5.375, 9.309, 0.0], [-5.375, 3.103, 22.718]], "atoms": "Ni 0.00 0.00 0.00; N 0.34 -1.12 1.77; Rh 1.18 -2.22 0.14; Rh -0.05 -1.46 -2.14; Rh -2.66 0.21 -0.01; Rh 1.32 0.85 -2.16; Rh -1.52 -2.20 0.00; Rh -1.27 2.37 0.13; Rh -1.34 0.90 -2.15; Rh 2.70 0.06 0.01; Rh 1.34 2.35 0.00; N -1.81 1.02 1.79; N 1.14 1.75 1.89; Ta -1.36 -0.67 2.97; Ta 1.51 0.05 3.01; Rh 2.64 -1.46 -2.13; N -2.60 -1.93 1.80; N 3.17 -0.39 1.88; Ta -0.55 2.20 3.01; Rh -2.76 -1.41 -2.16; Rh -0.02 3.21 -2.13; Ta 0.72 -2.80 3.01; N -0.95 3.85 1.78; N 2.36 -3.30 1.79; N -0.50 -4.06 1.90; Rh 1.29 -3.77 -2.13; Rh -0.13 -4.52 0.01; Rh -1.42 -3.77 -2.17; Rh 1.30 -0.66 -4.34; Rh 4.03 -2.21 0.07; Rh -1.38 -0.66 -4.35; Rh -4.09 -2.12 0.13; Rh 3.99 0.89 -2.17; N 0.29 -1.14 4.49; Rh -0.04 1.67 -4.34; Rh -4.06 0.93 -2.17; Rh 2.64 3.21 -2.18; Rh -2.70 3.24 -2.13; Rh -4.05 2.52 0.00; Ta -3.42 1.45 3.02; Ta 2.35 2.92 3.03; N -1.78 0.99 4.49; N 1.10 1.73 4.51; N -4.72 0.28 1.89; Ta -2.17 -3.52 3.03; Ta 3.60 -2.11 3.00; Rh 2.61 -4.48 0.09; Rh -0.03 -2.99 -4.35; N -3.87 3.11 1.88; N 2.00 4.58 1.89; Rh -5.36 0.19 0.02; Rh 2.64 1.67 -4.36; Ta -4.25 -1.40 3.01; Rh -2.72 1.66 -4.35; Ta 4.41 0.74 3.04; N -2.60 -1.86 4.49; N 3.18 -0.44 4.51; Ta -2.60 4.34 3.00; Rh 2.65 -2.99 -4.32; Ta 0.29 5.06 3.00; Rh 3.99 -3.76 -2.14; Rh 5.32 -1.42 -2.13; Rh 3.98 -0.67 -4.34; Rh -2.72 -2.99 -4.35; Rh -4.07 -0.67 -4.34; N -0.96 3.87 4.49; Rh -1.38 3.99 -4.32; N 2.36 -3.29 4.49; Rh 1.31 4.00 -4.35; N -0.52 -4.00 4.51; Ta -1.36 -0.67 5.90; Ta 1.52 0.05 5.91; N 5.27 -2.58 1.78; Ta -0.54 2.20 5.91; N -4.67 0.26 4.51; Rh -0.03 0.12 -6.53; Ta 0.71 -2.81 5.91; Rh -5.41 3.23 -2.18; N -3.83 3.15 4.51; N 1.94 4.59 4.51; Ta -3.43 1.47 5.91; Ta 2.35 2.91 5.91; Rh 5.31 -4.59 0.08; Rh 1.32 -2.22 -6.54; Rh -1.37 -2.22 -6.53; Rh 2.66 0.11 -6.55; Rh -2.73 0.11 -6.53; Rh 1.32 2.44 -6.55; Rh -1.37 2.45 -6.54; Rh -5.41 1.66 -4.36; Rh -4.06 3.99 -4.34; Rh -6.76 2.44 -0.03; Ta -2.19 -3.53 5.91; Ta 3.60 -2.11 5.91; Ta -5.48 3.62 3.04; N 5.25 -2.59 4.49; N 0.28 -1.14 7.32; Ta -4.26 -1.39 5.91; N -6.74 2.43 1.93; Rh 5.33 -2.99 -4.32; N 1.10 1.73 7.30; N -1.78 0.99 7.32; Ta -2.60 4.34 5.91; Ta 0.29 5.06 5.91; Rh 6.65 -3.75 -2.14; Rh -0.03 -4.55 -6.54; N 3.17 -0.44 7.31; Rh 4.00 -2.22 -6.55; N -2.60 -1.86 7.32; Rh 4.00 2.44 -6.55; Rh -4.06 2.44 -6.54; N -0.96 3.87 7.33; N 2.36 -3.29 7.33; Rh 2.66 -4.54 -6.55; Rh 5.34 0.11 -6.54; N -6.74 2.43 4.52; N -4.67 0.26 7.30; Ta -6.33 0.75 5.91; Rh -0.02 -1.43 -8.71; N -3.84 3.15 7.31; Ta -5.49 3.63 5.91; Rh -1.39 0.88 -8.71; Rh 1.30 0.91 -8.73; Ta 1.50 0.06 8.79; Ta -1.37 -0.67 8.84; Rh -6.75 3.99 -4.36; Ta -0.56 2.20 8.80; Rh 7.95 -4.57 0.00; Rh 2.66 -1.42 -8.73; Rh -2.70 -1.46 -8.71; Ta 0.71 -2.81 8.80; Rh -0.05 3.22 -8.74; N 5.25 -2.59 7.33; Ta -3.43 1.45 8.79; Rh 5.34 -4.55 -6.55; Rh -1.34 -3.77 -8.72; Rh 1.34 -3.76 -8.74; Rh 6.68 -2.22 -6.54; Rh 3.99 0.87 -8.76; Rh -4.08 0.86 -8.72; Rh -2.74 3.20 -8.73; Rh 2.66 3.23 -8.76; Ta 3.59 -2.11 8.82; Ta -4.26 -1.40 8.80; N 0.32 -1.12 10.02; N 1.13 1.77 9.93; Ta -2.60 4.34 8.82; Ta 0.28 5.07 8.82; N -6.74 2.43 7.30; N -1.83 1.02 10.02; Rh 4.00 -3.77 -8.72; Rh 5.35 -1.47 -8.74; N 3.15 -0.39 9.93; N -2.60 -1.91 10.02; Rh -5.39 3.21 -8.75; N -5.89 5.31 7.30; N -0.95 3.84 10.03; Ta -6.34 0.75 8.79; Rh -1.37 -0.67 -10.86; Ta -5.48 3.62 8.79; Rh 1.32 -0.57 -10.90; N -4.73 0.27 9.93; Rh -0.12 1.70 -10.90; N -3.87 3.10 9.93; Rh 0.06 -2.93 -10.90; Rh 8.02 -4.55 -6.55; Rh -2.80 1.61 -10.90; Rh 2.63 1.73 -10.95; Rh 2.73 -2.89 -10.91; N 5.27 -2.56 10.03; Rh 6.71 -3.78 -8.73; Rh 4.04 -0.67 -11.03; N -3.05 6.02 10.03; N -6.74 2.43 9.89; Rh 5.31 1.60 -10.95; Rh 1.30 -5.30 -11.03; N -8.81 4.59 7.31; Ta -8.40 2.93 8.79; Rh 5.41 -3.11 -10.91; N -5.88 5.26 9.93; Rh 3.88 -5.32 -10.91; Rh 6.71 -0.78 -10.90; Ta -7.55 5.79 8.79; Rh 8.13 -3.05 -10.90; Rh 6.68 -5.35 -11.03; N -8.76 4.59 9.93; Rh 9.46 -5.33 -10.95"}, "run_times": ["relaxations with the learned potential PET-MAD, which propose the guest's sites, 3 runs (108 to 187 atoms): 131 to 251 s each on 16 vCPUs (AMD EPYC).", "r²SCAN relaxation (108 atoms): 135 s on 8 vCPUs (AMD EPYC).", "r²SCAN relaxation, 6 runs (108 to 187 atoms): 313 to 1,902 s each on 16 vCPUs (AMD EPYC, Intel Xeon).", "r²SCAN single point, with a search for lower electronic states, in the DFT code, 3 runs (108 to 187 atoms): 35 to 323 s each on one H200.", "r²SCAN single point, with a search for lower electronic states, in the DFT code (108 atoms): 648 s on 16 vCPUs (Intel Xeon).", "PBEsol stresses of the perfect crystal, for its lattice, in the DFT code (1 atoms): 6 s on 16 vCPUs (AMD EPYC).", "PBEsol single point, with a search for lower electronic states, in the DFT code (108 atoms): 314 s on 16 vCPUs (AMD EPYC).", "PBEsol single point, with a search for lower electronic states, in the DFT code, 5 runs (108 to 188 atoms): 25 to 61 s each on one H100.", "RPBE stresses of the perfect crystal, for its lattice, in the DFT code (1 atoms): 5 s on 16 vCPUs (AMD EPYC).", "RPBE single point, with a search for lower electronic states, in the DFT code (108 atoms): 574 s on 16 vCPUs (AMD EPYC).", "RPBE single point, with a search for lower electronic states, in the DFT code, 3 runs (108 to 187 atoms): 24 to 98 s each on one H200.", "r²SCAN relaxation, in which at least one calculation stopped for want of memory, 7 runs: 690 to 1,324 s each on 16 vCPUs (AMD EPYC, Intel Xeon, Intel Xeon 6975P-C).", "r²SCAN relaxation, 4 runs (187 atoms): 455 to 2,237 s each on 32 vCPUs (AMD EPYC, Intel Xeon).", "r²SCAN relaxation, 5 runs (187 to 188 atoms): 15 to 188 s each on one H100.", "r²SCAN single point, with a search for lower electronic states, in the DFT code, in which at least one calculation stopped for want of memory (187 atoms): 3,490 s on 16 vCPUs (AMD EPYC).", "r²SCAN single point, with a search for lower electronic states, in the DFT code, 10 runs (187 to 188 atoms): 75 to 290 s each on one H100.", "PBEsol single point, with a search for lower electronic states, in the DFT code, 2 runs (187 atoms): 56 to 89 s each on one H200.", "RPBE single point, with a search for lower electronic states, in the DFT code, 4 runs (187 to 188 atoms): 46 to 65 s each on one H100.", "r²SCAN relaxation (187 atoms): 23 s on one H200."]}